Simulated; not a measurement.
{"series": "Ti(CH3)Cl3* → Ti(CH3)Cl2* + Cl* on C54-TiSi₂(111)", "what_changes": "the layer that covers the face", "about": "These values are gathered from the members' own records, and the series may have further members that aren't given here. A pair of members is compared in the methods that have both. The methods disagree on it if two put it in opposite orders, each by more than any stated margin, and it's otherwise too close to tell if one is within that margin. Signs are counted likewise. A percentage is null where the mean size is within the margin. Agreement between methods doesn't show that they're right.", "quantities": [{"quantity": "the top above the free molecule, in eV", "methods_and_checks": ["Plane-wave PAW DFT. rev-vdW-DF2 made the structures and vibrations, from starts that learned potentials proposed, and r²SCAN+rVV10, optB88-vdW and RPBE are single points on those structures. optB88-vdW is close kin to rev-vdW-DF2, so their agreement shows little. RPBE has no dispersion, so it binds large fragments too weakly, to the slab and to each other. A star marks what is adsorbed. Energies are electronic, with no zero-point energy unless they say so. PET-MAD ran with D3 dispersion. A covered cell keeps its whole layer, and no barrier to getting through that is counted. Against 15 barriers of small molecules on Ru, Rh, Ir and NiAl, derived from measurements (three are those of functionals that match molecular beams, one of them RPBE), the mean absolute error was 0.41 eV (46% of the mean size) in rev-vdW-DF2, 0.50 (55%) in r²SCAN+rVV10, 0.35 (39%) in optB88-vdW and 0.16 (18%) in RPBE. On average rev-vdW-DF2 put the 7 from the gas 0.56 eV (77%) too low, the 5 splittings on the surface 0.29 eV (31%) too low and the 3 recombinations 0.28 eV (22%) too high. In rev-vdW-DF2, 29 differences between them of over 0.2 eV (0.87 on average) were 58% off, and 86% had the right sign. So rev-vdW-DF2 missed our pass mark (0.2 eV and 25%, with differences under 50% off and 85% right in sign). RPBE met it. Trends between faces are barely tested. No measured case had a halogen, a precursor or a large ligand, or was on Mo or a silicide. That check is of clean faces. Among spectators only two values were checked, water's binding among O on Ru and CO's barrier to burning among O on Rh (with 0.44 of a layer, against the measured 0.5), and the mean absolute error was 0.18 eV (20% of the mean size) in rev-vdW-DF2, 0.33 (37%) in r²SCAN+rVV10, 0.18 (21%) in optB88-vdW and 0.27 (30%) in RPBE. These are too few for a pass."], "members": [{"member": "none", "rev-vdW-DF2": -0.32, "r²SCAN+rVV10": -0.29, "RPBE": 0.98}, {"member": "N(CH3)2*, 5 in the cell, or 3.7 a nm²", "note": "Its own record lists doubts. ", "rev-vdW-DF2": 0.74, "r²SCAN+rVV10": 0.73, "optB88-vdW": 0.62, "RPBE": 3.36}, {"member": "I*, 8 in the cell, or 5.9 a nm²", "note": "Its own record lists doubts. ", "rev-vdW-DF2": -0.08, "r²SCAN+rVV10": -0.1, "optB88-vdW": -0.24, "RPBE": 1.11}, {"member": "CH3*, 12 in the cell, or 8.8 a nm²", "note": "Its own record lists doubts. ", "rev-vdW-DF2": 1.57, "r²SCAN+rVV10": 1.55, "optB88-vdW": 1.58, "RPBE": 3.57}, {"member": "Si*, 12 in the cell, or 8.8 a nm²", "note": "Its own record lists doubts.", "rev-vdW-DF2": -0.08, "r²SCAN+rVV10": -0.11, "optB88-vdW": -0.18, "RPBE": 0.95}, {"member": "H*, 24 in the cell, or 17.6 a nm²", "note": "Its own record lists doubts. ", "r²SCAN+rVV10": 0.36, "optB88-vdW": 0.26, "RPBE": 1.48}, {"member": "Ti*, 24 in the cell, or 17.6 a nm²", "note": "Its own record lists doubts.", "rev-vdW-DF2": -5.32, "r²SCAN+rVV10": -5.43, "optB88-vdW": -5.33, "RPBE": -3.59}]}]}